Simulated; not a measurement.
{"formula": "Ba2EuO4", "space_group": "I4/mmm", "property": "Bader charges", "method": {"name": "r²SCAN, with Bader's analysis of the density", "program": "our DFT code", "known_error": "In our tests on over 100 crystals, our DFT code's and VASP's mean charges of an element differed by 0.01 e in the median, and by about 0.3 e at most, in perchlorates, where our DFT code's match a calculation with all the electrons."}, "notes": ["A Bader charge is not an oxidation state: in a salt it's usually smaller, and in an alloy it also counts how the atoms share the space.", "Our own script averages the atoms' charges, and gives any maximum of the density on a bond between two like atoms of a non-metal or metalloid to those atoms.", "Electrons between the atoms, as in an electride, count as an atom's unless the density has a maximum there.", "The remaining notes are on the crystal's structure and ground state.", "r²SCAN puts Eu's filled 4f levels too high, which narrows the gap of a compound of divalent Eu or closes it, and its volume can be 5% too small. It also binds trivalent Eu too weakly, by about 0.6 eV for each Eu atom beyond its usual error, in our test against measurement.", "Without a U, r²SCAN can turn an insulating oxide or halide with moments into a metal.", "r²SCAN can choose the wrong magnetic order in a metal."], "caution": "The crystal's structure or ground state is in some doubt; see the notes after the results.", "values": {"mean_charges_e": {"Ba": 1.55, "Eu": 2.05, "O": -1.29}, "mean_basin_volumes_Å3": {"Ba": 25.5, "Eu": 13.3, "O": 16.2}}, "structure": {"cell": {"a": 4.389, "c": 13.392}, "sites": [["Ba", "4e", 0, 0, 0.3548], ["Eu", "2a", 0, 0, 0], ["O", "4c", 0, 0.5, 0], ["O", "4e", 0, 0, 0.1658]], "relaxed_in": "r²SCAN", "starting_structure": "a calculated one from the Alexandria database"}, "ground_state": {"method": "r²SCAN", "program": "our DFT code", "energy_above_hull_meV_per_atom": 16, "magnetic_order": "ferromagnetic", "kind_of_order_is_decided_in_this_method": false}, "notes_on_the_results": {"notes": ["The remaining notes are on the crystal's structure and ground state.", "Its Eu has a moment of about 6 μB, which marks it as trivalent, or nearly so. The real trivalent ion has no moment in its ground state, since its orbital moment, which is left out here, cancels its spin. r²SCAN also puts its one empty majority-spin 4f level at or just above the Fermi level, which closes any real gap or makes it far too narrow.", "The magnetic order is undecided, since the lowest states are too close to rank with confidence."]}, "run_times": {"this_property": ["Our DFT code, r²SCAN single point with Bader charges (7 atoms, 784 k-points, spin-polarised): 69 s on 4 vCPUs (Intel Xeon)."]}}